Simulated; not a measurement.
{"formula": "C8H8N6O3", "space_group": "P-1", "property": "relaxed structure and formation energy", "method": {"name": "r²SCAN+rVV10", "program": "dft", "known_error": "On molecular and organic crystals with hydrogen in our tests, none with a Hubbard U, it put 14 formation energies 0.1 eV per atom below their measured enthalpies, and made volumes 5% too small, on average. Its competing phases and elements may have used any of our builds. Put on one zero, their energies agreed within 0.13 meV per atom in nine of ten, but about one magnetic run in fifty ended in another state."}, "notes": ["The hull is built from a list of measured and predicted phases of these elements, in the same method. Most of those were relaxed by a learned potential and then loosely by DFT, which in a few left the potential's cell as it was.", "The formation energy leaves out zero-point energy, which matters with so much hydrogen, and in our tests those of compounds rich in N–H bonds lay 0.06 to 0.19 eV per atom below their measured enthalpies.", "The cohesive energy is relative to free atoms, and not to free molecules.", "An organic compound can lie far above the hull and still keep, since its bonds change only over high barriers.", "The groups are judged by their atoms' distances, and leave out bonds to metals.", "A label such as C1 counts that element's sites, in the structure's order.", "The formation energy is relative to graphite, H₂ molecules, O₂ molecules and N₂ molecules.", "Our list of phases has no other structure of this formula, so none was compared.", "In a crystal of molecules, the gap in r²SCAN+rVV10 was typically 35 to 45% narrower than by G₀W₀ in our tests."], "structure": {"cell": {"a": 5.518, "b": 6.792, "c": 12.614, "alpha": 94.34, "beta": 96.3, "gamma": 100.66}, "sites": [["C", "2i", 0.0061, 0.2958, 0.0942], ["C", "2i", 0.0498, 0.7693, 0.5215], ["C", "2i", 0.118, 0.7826, 0.7109], ["C", "2i", 0.1691, 0.3701, 0.1803], ["C", "2i", 0.2087, 0.8391, 0.6184], ["C", "2i", 0.2474, 0.8297, 0.9053], ["C", "2i", 0.2501, 0.3901, 0.3797], ["C", "2i", 0.4836, 0.967, 0.7511], ["H", "2i", -0.0168, 0.7464, 0.3603], ["H", "2i", 0.0606, 0.3253, 0.0162], ["H", "2i", 0.278, 0.8918, 0.4161], ["H", "2i", 0.2621, 0.9771, 0.95], ["H", "2i", 0.3501, 0.4627, 0.178], ["H", "2i", 0.3904, 0.7551, 0.9423], ["H", "2i", 0.3508, 0.9498, 0.2002], ["H", "2i", 0.4327, 0.4813, 0.3769], ["O", "2i", 0.0158, 0.1846, 0.8264], ["O", "2i", 0.2581, 0.3932, 0.7436], ["O", "2i", 0.378, 0.3369, 0.9064], ["N", "2i", 0.1087, 0.808, 0.426], ["N", "2i", 0.1077, 0.3303, 0.2837], ["N", "2i", 0.1793, 0.3449, 0.4719], ["N", "2i", 0.2172, 0.3046, 0.8262], ["N", "2i", 0.2891, 0.8604, 0.7947], ["N", "2i", 0.4425, 0.957, 0.6455]], "relaxed_in": "r²SCAN+rVV10", "before_relaxation": {"source": "a measured one from the Crystallography Open Database", "space_group": "P-1", "cell": {"a": 5.536, "b": 6.938, "c": 12.729, "alpha": 93.04, "beta": 97.09, "gamma": 101.56}, "sites": [["C", "2i", 0.0098, 0.3, 0.0971], ["C", "2i", 0.05, 0.7679, 0.5228], ["C", "2i", 0.1161, 0.7792, 0.7102], ["C", "2i", 0.171, 0.3735, 0.1804], ["C", "2i", 0.2066, 0.8354, 0.6186], ["C", "2i", 0.2439, 0.8234, 0.9036], ["C", "2i", 0.2512, 0.3938, 0.3799], ["C", "2i", 0.4811, 0.9615, 0.7497], ["H", "2i", 0.0053, 0.7639, 0.3719], ["H", "2i", 0.0586, 0.3276, 0.0312], ["H", "2i", 0.2522, 0.8808, 0.4219], ["H", "2i", 0.2582, 0.9492, 0.9435], ["H", "2i", 0.3242, 0.451, 0.1722], ["H", "2i", 0.3679, 0.7573, 0.9373], ["H", "2i", 0.3736, 0.9681, 0.2098], ["H", "2i", 0.4082, 0.4728, 0.38], ["O", "2i", 0.0127, 0.1807, 0.8252], ["O", "2i", 0.2545, 0.3887, 0.7433], ["O", "2i", 0.3728, 0.3314, 0.9052], ["N", "2i", 0.1094, 0.809, 0.4278], ["N", "2i", 0.1105, 0.3341, 0.285], ["N", "2i", 0.1824, 0.3485, 0.4722], ["N", "2i", 0.2132, 0.2994, 0.8256], ["N", "2i", 0.2862, 0.8558, 0.7928], ["N", "2i", 0.4422, 0.9535, 0.6452]]}}, "values": {"formation_energy_eV_per_atom": -0.111, "energy_above_hull_meV_per_atom": 353, "cohesive_energy_eV_per_atom": 4.82, "band_gap_eV": 2.75, "gap_is_direct": false, "least_direct_gap_eV": 2.85, "density_g_per_cm3": 1.71, "volume_Å3_per_atom": 9.19, "magnetic_order": "none", "covalent_groups_of_non_metals_per_formula_unit": {"C8H8N5": 1, "NO3": 1}, "dimensions_of_bonding": 0, "is_polar": false, "nearest_neighbours_Å": {"H–N": 1.03, "C–H": 1.08, "O–N": 1.25, "C–N": 1.31, "C–C": 1.33}, "neighbours": {"C1": "1 H at 1.08 Å and 2 C at 1.33 and 1.50 Å (C–C–C 126°)", "C2 and C3": "2 N at 1.32 to 1.37 Å and 1 C at 1.37 to 1.42 Å", "C4": "1 H at 1.08 Å, 1 C at 1.33 Å and 1 N at 1.42 Å (C–C–N 120°)", "C5": "2 C at 1.37 and 1.42 Å and 1 N at 1.38 Å", "C6": "2 H at 1.10 Å (109° apart), 1 N at 1.46 Å and 1 C at 1.50 Å (N–C–C 109°)", "C7 and C8": "1 H at 1.08 to 1.09 Å and 2 N at 1.31 to 1.37 Å (N–C–N 113 to 124°)", "H1": "1 N at 1.03 Å, facing 1 O at 1.83 Å (N–H···O 171°)", "H2, H4, H5, H6, H7 and H8": "1 C at 1.08 to 1.10 Å", "H3": "1 N at 1.03 Å, facing 1 N at 1.96 Å (N–H···N 164°)", "O1, O2 and O3": "1 N at 1.25 to 1.26 Å", "N1": "2 H at 1.03 Å (120° apart) and 1 C at 1.32 Å", "N2 and N5": "3 C at 1.34 to 1.46 Å", "N3 and N6": "2 C at 1.31 to 1.38 Å (105 to 121° apart)", "N4": "3 O (2 at 1.25 and 1 at 1.26 Å)"}, "lowest_mixture_of_other_formulas": [{"formula": "NH4CH2O2N", "space_group": "Ibam", "share_of_atoms": 0.495, "formation_energy_eV_per_atom": -0.731, "structure_is_from": "the Materials Project"}, {"formula": "C", "share_of_atoms": 0.265}, {"formula": "N2", "space_group": "P4_2/mnm", "share_of_atoms": 0.14, "formation_energy_eV_per_atom": -0.047, "structure_is_from": "the Materials Project"}, {"formula": "NH4HCO3", "space_group": "Pccn", "share_of_atoms": 0.1, "formation_energy_eV_per_atom": -0.965, "structure_is_from": "the Materials Project"}], "energy_above_that_mixture_meV_per_atom": 353}, "measured": ["Measured at 100 K: a = 5.536 Å, b = 6.938 Å, c = 12.729 Å, α = 93.04°, β = 97.09° and γ = 101.56° (Prajapati et al., Chemical Communications, 2010; COD 7105526). The relaxed volume is 3.0% smaller. In the measured cell, the relaxed fractional coordinates put every atom but H within 0.05 Å of its measured place, and every H within 0.21 Å. A measured place of H is often rough, above all where it was found with X-rays, which hardly see H and put it too near the atom that it is bonded to."], "notes_on_the_results": {"notes": ["DFT reaches this structure both by itself and after a learned potential has taken the relaxation's first steps. No distortion of lower symmetry was looked for, except any that an order of spins or orbitals brings, so the crystal may be unstable against one.", "The strongest bonds, judged by their lengths, form separate C₈H₈N₅ and NO₃ groups, and the shortest contact between those is H–O at 1.83 Å. Between atoms other than H it is O–N at 2.85 Å.", "No moments survive from a start with parallel spins.", "The band gap is indirect, from the zone-boundary point k = (0, 0.5, 0) to the zone-boundary point k = (0.5, −0.5, 0). The least direct gap lies at the zone-boundary point k = (0.5, −0.5, 0). Here k is in the reciprocal axes of the conventional cell."]}, "run_times": {"relaxation_and_ground_state": ["The learned potential PET-MAD, first guess at the structure, which DFT may not use (50 atoms): 44 s on 4 vCPUs (AMD EPYC).", "r²SCAN+rVV10 single point, 2 runs (50 atoms, 24 k-points, spin-polarised): 8 to 10 s each on 16 vCPUs (AMD EPYC).", "r²SCAN+rVV10 relaxation, 4 runs (50 atoms): from 5 s (24 k-points, 2 steps) to 34 s (96 k-points, 2 steps) on 16 vCPUs, summing to 76 s.", "r²SCAN+rVV10 single point with band energies, 3 runs (50 atoms, 24 k-points): from 7 s (bands at 44 k-points) to 32 s (bands at 86 k-points) on 16 vCPUs, summing to 51 s.", "Together these used 42 vCPU-minutes."]}}